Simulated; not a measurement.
{"formula": "Rh3Sn2", "space_group": "P-3m1", "property": "orbital make-up of the electronic states", "method": {"name": "r²SCAN, with Löwdin's projections of the states", "program": "our DFT code", "known_error": "In our tests on 61 crystals, our DFT code and VASP agreed within 0.05 eV on a centre and 1 point on a share nine times in ten, but another choice of orbitals often changes a share by 10 to 60% of itself, and typically moves a centre by 0.1 eV, or by 0.3 for an early metal's d and 0.7 for a metal's p."}, "notes": ["Our DFT code projects the states on free atoms' orbitals, made orthogonal by Löwdin's method, and our own script averages over energy, so counts and shares are approximate.", "A shell's centre is the mean energy of the middle 80% of its filled states, over all its element's atoms, and its marks are the means around their 10% and 90% points. Its count includes its share of the bonds, so a formally empty shell has one too.", "Energies are from the Fermi level, and states are counted down to −12 eV, or −17 for Sn 5s and Sn 5p. A shell may have gaps between its marks, so its centre is a mean and needn't be a level. Weight in a distant band can pull a mark far out, and the centre too.", "Densities of states are of both spins, and are converged to about 5%, except beside narrow peaks and in dips. Those at the Fermi level are averaged over about 0.1 eV, so beside a steep edge they take in its tail.", "The rest of the states lies in shells that aren't named, such as most elements' outer s, or in no orbital, as between the atoms. Most metals' empty p shells aren't projected on, so their neighbours' counts and shares take in part of that weight.", "These states are calculated without spin–orbit coupling, which would split Sn 5p."], "values": {"filled_shells": {"Rh 4d": {"electrons_per_atom": 8.5, "centre_eV": -2.28, "lower_mark_eV": -4.3, "upper_mark_eV": -0.9}, "Sn 5s": {"electrons_per_atom": 1.3, "centre_eV": -8.25, "lower_mark_eV": -9.9, "upper_mark_eV": -4.4}, "Sn 5p": {"electrons_per_atom": 2.5, "centre_eV": -3.83, "lower_mark_eV": -6.4, "upper_mark_eV": -1.5}}, "states_at_the_fermi_level_per_eV_per_atom": 0.28, "mean_states_per_eV_per_atom_in_ranges_from_the_fermi_level": {"−1.5 to 0 eV": 1.11, "−0.3 to 0 eV": 0.34, "0 to 0.3 eV": 0.21, "0 to 1.5 eV": 0.43}, "shares_at_the_fermi_level_percent": {"Rh 4d": 77, "Sn 5p": 13, "Sn 5s": 4, "the rest": 6}, "states_at_the_fermi_level_per_eV_per_atom_of_its_element": {"Rh 4d": 0.36, "Sn 5s": 0.029, "Sn 5p": 0.092}}, "structure": {"cell": {"a": 4.359, "c": 5.409}, "sites": [["Rh", "1a", 0, 0, 0], ["Rh", "2d", "1/3", "2/3", 0.3178], ["Sn", "2d", "1/3", "2/3", 0.7995]], "relaxed_in": "r²SCAN", "starting_structure": "a calculated one from the Open Quantum Materials Database"}, "ground_state": {"method": "r²SCAN", "program": "our DFT code", "energy_above_hull_meV_per_atom": 72, "magnetic_order": "none"}, "notes_on_the_results": {"notes": ["Within 1.5 eV of the Fermi level the density of states, per eV and atom and averaged over about 0.1 eV, is highest (2.28) at the lower end of that range. Within 1.5 eV of the Fermi level it is lowest (0.19) at +0.20 eV."]}, "run_times": {"this_property": ["Our DFT code, r²SCAN single point with density of states (5 atoms, 700 k-points, 3,468-point k-mesh for the density of states): 30 s on 4 vCPUs (AMD EPYC)."]}}